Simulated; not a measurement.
{"formula": "CaMgSi2O6", "space_group": "C2/c", "property": "vacancy", "of": {"defect": "Si vacancy", "charge": 0}, "method": {"name": "r²SCAN supercell, relaxed in a fixed cell", "program": "dft", "known_error": "In 25 pure metals the vacancy's energy was 0.3 eV from the measured one on average and up to 1.1 eV off, and five vacancies other than O's in compounds with a gap were 0.2 to 1.1 eV too low; no alloy or metallic compound was checked, and of magnetic compounds only two oxides, whose O vacancies were 0.3 and 0.9 eV too high."}, "notes": ["It is in a supercell of 120 atoms that repeats every 10.3 Å.", "In the compound the chemical potential of Si is at most its element's, and wherever it is lower, the vacancy costs less by as much.", "Only the neutral defect was calculated, though in a crystal with a gap a charged one may cost less.", "The remaining notes are on the crystal's structure and ground state.", "The gap in r²SCAN is typically 20 to 30% too narrow, by our tests."], "caution": "Some of these results are doubtful; see the notes after them.", "values": {"formation_energy_with_its_atom_put_in_its_element_eV": 12.03, "the_same_with_no_atom_moved_eV": 15.84, "element_as": "Si (space group Fd-3m)", "change_of_net_moment_muB": 2.0}, "structure": {"cell": {"a": 9.759, "b": 8.907, "c": 5.26, "beta": 105.98}, "sites": [["Ca", "4e", 0, 0.1993, 0.25], ["Mg", "4e", 0, 0.5913, 0.25], ["Si", "8f", 0.2136, 0.0935, 0.7691], ["O", "8f", 0.1157, 0.4123, 0.1425], ["O", "8f", 0.1382, 0.2505, 0.6798], ["O", "8f", 0.1494, 0.0174, 0.0028]], "relaxed_in": "r²SCAN", "starting_structure": "a measured one from the Crystallography Open Database"}, "ground_state": {"method": "r²SCAN", "program": "dft", "energy_above_hull_meV_per_atom": 0, "magnetic_order": "none"}, "notes_on_the_results": {"notes": ["Those differ slightly, which adds to the error of any difference between the runs, and can by itself fail a check.", "Relaxing moves the nearest atoms: 4 O by between 0.99 Å inwards and 0.29 Å outwards. That counts only the distance from the site, and the whole move is up to 1.47 Å. The distances that shorten by 0.4 Å or more, to under 3.6 Å, are 1 O–O from 2.74 to 1.25 Å, 1 Ca–O from 2.74 to 2.33 Å, 1 Mg–O from 4.20 to 3.02 Å, 1 Ca–O from 4.28 to 3.59 Å, 1 Mg–O from 4.60 to 3.30 Å, 1 O–Si from 3.93 to 3.41 Å and 4 more, which may include new bonds.", "The crystal's gap in r²SCAN is 5.96 eV, and the vacancy leaves 2.0 electrons in it, about 0.4 eV above the valence band, and 2.0 empty states in it, about 2.0 eV above the valence band. Further filled levels lie up to about 0.3 eV above the valence band.", "Many real oxides, nitrides and halides trap a hole on one or two anions beside a cation's vacancy, and a functional without exact exchange tends to spread it. So such a vacancy's empty levels may lie much deeper in the gap, and nothing here shows that it is a shallow acceptor.", "A learned potential (PET-OMat) gave DFT its first guess. It also pushed the atoms around this vacancy to look for other minima, and the lowest that it reached in that way led DFT to a higher form. DFT also started from the undistorted crystal, and that gave the form that counts. Ten further starting structures for DFT had a new bond or two between the vacancy's anions, or one anion moved into the empty site. Those gave no clearly lower form. Also relaxed: the same site from a pushed guess, 0.74 eV higher (its largest move is O's 1.95 Å, its shortest new contact is O–O at 1.31 Å and its highest filled level lies about 1.1 eV above the valence band); the same site from a starting structure with an anion in the empty site, 0.96 eV higher (its largest move is O's 1.79 Å, its shortest new contact is O–O at 1.28 Å and its highest filled level lies about 1.2 eV above the valence band); the same site from a starting structure with an anion in the empty site, 1.18 eV higher (its largest move is O's 1.57 Å, its shortest new contact is O–O at 1.45 Å and its highest filled level lies about 2.1 eV above the valence band); the same site from a starting structure with bonded anions, 2.12 eV higher; the same site from a starting structure with bonded anions, 2.56 eV higher; the same site from a starting structure with bonded anions, 2.83 eV higher; the same site from a starting structure with bonded anions, 2.91 eV higher; the same site from a starting structure with bonded anions, 3.48 eV higher.", "The remaining notes are on the crystal's structure and ground state.", "Learned potentials relaxed some other structures of this formula and put them higher, and DFT didn't calculate them, so one may still be lower."]}, "run_times": {"this_property": ["The learned potential PET-OMat, relaxations of a supercell with a vacancy (119 atoms, 1 defect position): 2.2 min on 16 vCPUs (Intel Xeon).", "r²SCAN relaxation in a fixed cell, 15 runs (4 k-points): from 27 s (120 atoms, 5 steps) to 2.1 min (119 atoms, spin-polarised, 17 steps) on 16 vCPUs (AMD EPYC), summing to 17 min.", "r²SCAN single point, 22 runs (119 atoms): from 27 s (4 k-points) to 94 s (12 k-points, spin-polarised) on 16 vCPUs (AMD EPYC), summing to 13 min.", "r²SCAN single point, 2 runs (20 atoms): 9 s (24 k-points) and 27 s (72 k-points) on 4 vCPUs (AMD EPYC).", "r²SCAN single point, 2 runs (119 atoms, 4 k-points, spin-polarised): 2.0 to 2.4 min each on 16 vCPUs (AMD EPYC).", "Together these used 9.9 vCPU-hours.", "Its runs, timed or not, include those on the perfect crystal, but not any shared ones behind its element's energy."]}}